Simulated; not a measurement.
{"material": "amorphous Ge₂₇Se₅₀S₂₃", "family": "selector and phase-change alloys", "design": {"base": "Se", "second": "S", "second_percent": 23, "third": "Ge", "third_percent": 27, "fourth": null, "fourth_percent": 0}, "nominal_atomic_percent": {"Ge": 27.0, "S": 23.0, "Se": 50.0}, "method": "One cell of this glass, which learned potentials quenched from the melt and DFT then relaxed. One cell's values scatter about the glass's. The melts were cooled under a load, which was chosen to bring six trial glasses near their measured densities. So fast a quench leaves more disorder than a real glass has, and the composition may really crystallise or unmix. VASP then calculated the cells in r²SCAN+rVV10 at one k-point, without spin. A cell counts as relaxed if no force is over 0.15 eV/Å. A learned potential proposes how the ions follow a strain or a field, and directions in which it slides are pinned. That can leave one cell's modulus a fifth too high. The moduli are Voigt's averages, an upper bound. Neighbours are counted within 0.4 Å of the sum of their covalent radii but not across four-membered rings, and their means are over the atoms. The mean bond length averages each kind of bond's median. The formation energy is from the elements' crystals and molecules, whose runs had their own cutoff and k-meshes, with no correction. The electrons' responses are plain r²SCAN's. The spectrum is of independent electrons on a finer mesh, with the empty bands raised by HSE06's shift. Tauc's line is fitted where α is 100,000 to 400,000 per cm. The index is at 1550 nm, from that spectrum alone. The index leaves out the defects' absorption, below the Tauc gap or under 0.25 eV in r²SCAN. A nearly gapless cell's index can be a fifth from the others'.", "check_against_measurements": {"summary": "Against measurements on chalcogenide films and glasses, this method's mean error, and its root-mean-square error in a change, were: density 3% low and 4% (32 cases, and 1 with no value); Young's modulus 14% low and 20% (32 cases); index 7% high and 11% (18 cases); dielectric constant κ 4% high and 24% (8 cases, and 2 with no value); Tauc gap 22% low and 29% (27 cases). Over amorphous materials of all sorts, they were 1% high and 2% for 50 bond lengths, and 1% high and 13% for 53 coordination numbers. Between like materials the Tauc gap did no better than predicting no change. There were too few cases to judge dielectric constant κ. No formation energy or thermal conductivity was compared.", "properties": {"density": {"bar": "met", "least_change_taken_as_resolved": "10%"}, "Young's modulus": {"bar": "missed, with an error in a change of 20%, against a bar of 13% and 44% for predicting no change", "least_change_taken_as_resolved": "22%"}, "refractive index": {"bar": "missed, with an error in a change of 11%, against a bar of 3.5% and 22% for predicting no change", "least_change_taken_as_resolved": "13%"}, "mean bond length": {"bar": "missed, with an error in a change of 2.7% among films, against a bar of 2% and 22% for predicting no change", "least_change_taken_as_resolved": "4%"}, "mean coordination number": {"bar": "missed, with an error in a change of 13% (15% among films), against a bar of 10% and 69% for predicting no change", "least_change_taken_as_resolved": "17%"}}, "failed": {"Tauc gap, between like materials": "an error in a change of 29%, against a bar of 9% and 24% for predicting no change"}}, "atoms_in_the_cell": {"Ge": 27, "S": 23, "Se": 50}, "density_g_per_cm3": 3.716, "youngs_modulus_gpa": 15.374, "mean_coordination": 2.54, "mean_bond_length_angstrom": 2.326, "formation_energy_ev_per_atom": -0.186, "bulk_modulus_gpa": 11.867, "shear_modulus_gpa": 5.986, "failures": [], "structure_from_the_learned_potential": {"cubic_cell_side_angstrom": 14.366, "positions_angstrom": {"Ge": [[11.708, 0.404, 9.979], [12.036, 10.416, 1.954], [8.506, 4.597, 4.509], [5.063, 13.595, 3.658], [6.487, 1.889, 3.733], [4.314, 8.531, 2.608], [9.256, 2.541, 11.484], [3.061, 4.217, 8.735], [3.844, 11.223, 1.271], [0.023, 1.872, 8.162], [1.799, 2.307, 0.385], [3.564, 2.82, 11.915], [10.524, 11.688, 4.776], [11.56, 7.702, 11.666], [5.217, 5.23, 3.407], [13.552, 4.544, 0.964], [1.571, 5.623, 3.999], [14.057, 8.395, 9.172], [6.545, 9.876, 9.646], [6.397, 4.009, 9.979], [12.072, 14.245, 6.528], [9.942, 13.491, 12.837], [8.628, 5.865, 12.157], [11.259, 5.412, 3.6], [6.855, 11.682, 12.159], [0.081, 5.308, 7.329], [2.921, 10.075, 9.569]], "S": [[2.665, 13.414, 6.928], [13.087, 14.247, 13.946], [8.82, 3.898, 13.179], [2.881, 4.672, 10.904], [2.164, 5.972, 7.716], [13.903, 1.457, 2.672], [13.872, 0.102, 9.476], [6.172, 3.542, 2.259], [10.385, 5.066, 5.644], [3.423, 4.442, 4.462], [8.08, 2.508, 5.161], [4.034, 13.201, 8.416], [12.93, 8.381, 2.087], [1.434, 2.108, 2.628], [10.251, 6.201, 10.637], [4.718, 9.367, 8.442], [4.611, 1.17, 4.696], [11.203, 14.232, 0.249], [10.007, 10.696, 2.835], [4.785, 6.559, 1.661], [11.921, 5.746, 0.107], [13.704, 1.33, 6.099], [3.39, 13.202, 2.212]], "Se": [[5.219, 13.14, 13.126], [13.651, 12.058, 2.605], [10.436, 0.733, 8.017], [12.615, 10.772, 5.461], [8.613, 11.804, 13.792], [7.096, 14.254, 2.615], [5.567, 2.031, 10.983], [6.431, 6.021, 11.268], [3.766, 3.48, 14.169], [1.935, 1.102, 11.618], [8.585, 3.345, 9.352], [2.295, 8.986, 11.617], [11.601, 2.244, 11.457], [7.943, 9.429, 6.383], [2.951, 11.611, 5.65], [2.315, 9.496, 1.764], [12.252, 10.691, 13.957], [10.88, 14.017, 4.497], [8.304, 8.65, 8.556], [12.342, 3.243, 2.578], [13.429, 3.881, 8.933], [8.175, 0.562, 12.234], [0.937, 7.22, 10.836], [12.255, 9.483, 10.25], [7.242, 12.155, 9.872], [6.747, 6.116, 5.002], [8.659, 11.675, 6.233], [8.8, 7.365, 14.006], [9.289, 5.039, 2.315], [13.038, 12.194, 7.312], [6.213, 9.407, 11.943], [2.987, 12.367, 10.171], [5.89, 10.145, 1.836], [12.929, 7.113, 7.545], [12.374, 7.535, 4.023], [2.137, 0.174, 13.767], [13.351, 6.699, 12.88], [11.245, 12.699, 11.042], [5.231, 11.813, 5.218], [14.034, 12.267, 0.225], [10.049, 9.045, 12.941], [14.28, 3.151, 13.603], [14.315, 4.353, 5.167], [3.526, 11.54, 13.326], [1.184, 9.741, 7.97], [2.391, 2.053, 8.021], [1.073, 5.835, 1.675], [3.979, 8.195, 4.966], [1.671, 7.872, 4.817], [5.28, 4.412, 7.933]]}}, "structure_relaxed_by_dft": {"cubic_cell_side_angstrom": 14.374, "positions_angstrom": {"Ge": [[11.752, 0.439, 9.923], [12.193, 10.453, 2.014], [8.453, 4.672, 4.463], [5.051, 13.613, 3.739], [6.403, 1.932, 3.859], [4.246, 8.562, 2.731], [9.268, 2.558, 11.395], [3.079, 4.27, 8.722], [3.864, 11.263, 1.37], [0.056, 1.874, 8.084], [1.906, 2.309, 0.37], [3.651, 2.784, 11.839], [10.539, 11.621, 4.778], [11.583, 7.714, 11.746], [5.119, 5.266, 3.508], [13.604, 4.43, 1.054], [1.509, 5.594, 4.029], [14.062, 8.385, 9.229], [6.535, 9.904, 9.664], [6.43, 4.018, 9.886], [12.14, 14.218, 6.477], [9.956, 13.546, 12.773], [8.651, 5.864, 12.135], [11.183, 5.258, 3.245], [6.835, 11.731, 12.172], [0.093, 5.347, 7.334], [2.918, 10.043, 9.626]], "S": [[2.573, 13.45, 7.036], [13.041, 0.032, 13.854], [8.809, 3.869, 13.122], [2.962, 4.684, 10.906], [2.17, 6.047, 7.747], [14.318, 0.893, 2.541], [13.915, 0.111, 9.426], [5.988, 3.539, 2.352], [10.423, 5.062, 5.42], [3.359, 4.466, 4.615], [7.965, 2.63, 5.27], [3.928, 13.208, 8.508], [13.088, 8.395, 2.156], [1.654, 1.966, 2.572], [10.301, 6.213, 10.657], [4.709, 9.359, 8.463], [4.586, 1.121, 4.872], [11.171, 14.349, 0.163], [10.096, 10.6, 2.843], [4.639, 6.578, 1.759], [11.989, 5.726, 0.221], [13.806, 1.265, 6.014], [3.417, 13.272, 2.242]], "Se": [[5.181, 13.161, 13.155], [13.667, 12.348, 2.559], [10.513, 0.774, 7.945], [12.602, 10.699, 5.512], [8.626, 11.88, 13.769], [7.092, 14.323, 2.739], [5.588, 1.986, 10.762], [6.451, 5.998, 11.224], [3.985, 3.314, 14.098], [1.959, 1.136, 11.524], [8.627, 3.38, 9.256], [2.209, 9.008, 11.672], [11.614, 2.273, 11.415], [7.89, 9.433, 6.4], [2.843, 11.7, 5.659], [2.265, 9.614, 1.953], [12.315, 10.788, 14.0], [10.901, 13.966, 4.486], [8.317, 8.706, 8.58], [12.482, 3.216, 2.712], [13.471, 3.865, 8.909], [8.178, 0.579, 12.122], [0.958, 7.192, 10.857], [12.291, 9.494, 10.332], [7.196, 12.196, 9.868], [6.707, 6.214, 5.011], [8.631, 11.669, 6.189], [8.841, 7.319, 14.015], [9.041, 4.896, 2.202], [13.046, 12.168, 7.321], [6.206, 9.441, 11.966], [2.927, 12.322, 10.274], [5.88, 10.141, 1.951], [12.909, 7.116, 7.614], [12.167, 7.419, 3.878], [2.101, 0.187, 13.665], [13.355, 6.674, 12.964], [11.291, 12.744, 10.999], [5.141, 11.801, 5.291], [14.004, 12.446, 0.186], [10.03, 9.049, 12.966], [0.062, 3.27, 13.571], [14.24, 4.36, 5.207], [3.559, 11.501, 13.415], [1.194, 9.73, 8.018], [2.428, 2.102, 7.973], [1.166, 5.696, 1.688], [3.864, 8.18, 5.083], [1.579, 7.873, 4.796], [5.283, 4.493, 7.869]]}}, "run_times": ["melt and quench on a learned NEP in LAMMPS, and an anneal on PET-MAD-S 1.6, 6 runs (100 atoms): 757 to 794 s each on 4 vCPUs (Intel Xeon).", "r²SCAN+rVV10 relaxation in VASP, 6 runs (100 atoms): 533 to 3,164 s each on 16 vCPUs (AMD EPYC, Intel Xeon).", "r²SCAN response to a field in VASP, 4 runs (100 atoms): 1,099 to 3,810 s each on 16 vCPUs (AMD EPYC, Intel Xeon).", "r²SCAN+rVV10 force constants in VASP, 4 runs (100 atoms): 604 to 1,057 s each on 16 vCPUs (AMD EPYC, Intel Xeon).", "r²SCAN+rVV10 elastic constants in VASP, 6 runs (100 atoms): 1,010 to 2,353 s each on 16 vCPUs (AMD EPYC, Intel Xeon).", "HSE06 levels in VASP, 4 runs (100 atoms): 175 to 291 s each on 16 vCPUs (AMD EPYC, Intel Xeon).", "r²SCAN optical spectrum in VASP, 4 runs (100 atoms): 605 to 1,133 s each on 16 vCPUs (AMD EPYC, Intel Xeon)."]}